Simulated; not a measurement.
{"formula": "InGeTe3", "space_group": "P-31m", "property": "point defect", "of": {"defect": "interstitial H"}, "method": {"name": "HSE06 supercell at one k-point, with the atoms held where r²SCAN+rVV10 left them after a search in PBEsol, and corrected for its size", "program": "VASP 6.6.1, with our DFT code for the band gap and the permittivities, and pydefect 0.10.1 for the correction", "known_error": "Hydrogen's levels were 0.09 eV from measured ones on average in eight semiconductors."}, "notes": ["Charges from +1 to −1 were calculated, in a supercell of 50 atoms whose images lie 10.2 Å apart. There, at one mean-value k-point, away from Γ, VASP relaxed twelve defect structures with PBEsol, and then, with r²SCAN+rVV10, the best at each charge that the defect held. A relaxation stops, often at its first step in the second functional, once it is predicted to gain under 4 meV more in the first or 8 meV in the second, and that gain is counted. One that runs out of steps may have up to 50 meV left. The size correction (after Kumagai and Oba) uses a static permittivity of 10 to 22 by axis.", "Only its likeliest places were calculated, so a lower one may have been missed. Only the nearest neighbours are listed, so longer bonds may be left out.", "The remaining notes are on the crystal's structure and ground state.", "Without spin–orbit coupling, a narrow gap in r²SCAN+rVV10 of a compound of Sb, Te, Hg or Tl can be too wide as well as too narrow.", "With spin–orbit coupling a gap in r²SCAN+rVV10 is usually too narrow, so it needn't be nearer the real one than the gap without."], "caution": "Some of these results are doubtful; see the notes after them.", "values": {"host_band_gap_eV": 1.05, "stable_charges": [1, -1], "further_charges_may_be_stable": true, "transition_levels": [{"charges": "+1/-1", "above_valence_band_eV": 0.95, "below_conduction_band_eV": 0.1}]}, "structure": {"cell": {"a": 7.145, "c": 7.215}, "sites": [["In", "2c", "1/3", "2/3", 0], ["Ge", "2e", 0, 0, 0.1667], ["Te", "6k", 0.3468, 0, 0.2639]], "relaxed_in": "r²SCAN+rVV10", "starting_structure": "a calculated one, made by putting other elements into a structure from the Materials Project or the Crystallography Open Database and relaxing it with the learned potential PET-OMat"}, "ground_state": {"method": "r²SCAN+rVV10", "program": "our DFT code", "energy_above_hull_meV_per_atom": 0, "magnetic_order": "none"}, "notes_on_the_results": {"notes": ["VASP then ran HSE06 on three of the defect's structures and on the perfect cell, with the atoms held. Those are the states that were stable in r²SCAN or might become so, and the hybrid hasn't tested any other charge. The valence-band top is the perfect cell's highest level, moved by r²SCAN's step from its k-point to the true top, and the gap of 1.1 eV is HSE06's by our DFT code. These values leave out spin–orbit coupling, which narrows the ground state's gap by 0.24 eV.", "As the Fermi level rises through the gap, the defect's charge goes from +1 to −1. (+1/−1) lies 0.95 eV above the valence-band top and 0.10 eV below the conduction-band bottom. It takes more than one electron at once, but there the charge 0 lies 0.09 eV higher by a hydrogen-like estimate, so near that a negative U isn't shown.", "Counting from the valence-band top, the study from r²SCAN+rVV10's energies, in the same gap, has (+1/−1) at 0.89 eV.", "At a charge of +1, it has 1 Te at 1.72 Å. At a charge of −1, it has 1 Ge at 1.57 Å, and one Ge atom has moved 0.7 Å towards it.", "The level (+1/−1) lies so near the conduction-band bottom that the charge −1 may not be stable."]}, "run_times": {"this_property": ["Our DFT code, r²SCAN single point, 2 runs (10 atoms): 10 s (4×4×4 k-mesh) and 15 s (150 k-points) on 4 vCPUs (AMD EPYC).", "Our DFT code, r²SCAN single point with band energies (10 atoms, 81 k-points, bands at 65 k-points): 20 s on 16 vCPUs (Intel Xeon).", "Our DFT code, r²SCAN single point with band energies, 4 runs (10 atoms): from 11 s (4×4×4 k-mesh, bands at 4 k-points) to 24 s (81 k-points, bands at 54 k-points) on 4 vCPUs (AMD EPYC), summing to 68 s.", "Our DFT code, HSE06 single point with band energies (10 atoms, 4×4×4 k-mesh, bands at 5 k-points): 2.1 min on 16 vCPUs (AMD EPYC).", "Our DFT code, r²SCAN DFPT Γ-point phonons, permittivity and Born charges with their ground state (10 atoms, 81 k-points, further k-points of its own for the field's response): 75 s on 16 vCPUs (AMD EPYC).", "pydefect, finite-size charge corrections, 14 runs: 2 to 3 s each on 4 vCPUs, summing to 29 s.", "Its runs, timed or not, include those on the perfect crystal, and the semilocal search for the defect's structures."]}}